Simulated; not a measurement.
{"formula": "Ti3N", "space_group": "P6_322", "property": "surface energy and work function", "of": {"face": "(0 0 0 1)", "terminations": ["N, with 3 Ti at 1.21 Å beneath it as cut", "3 Ti, with N at 1.21 Å beneath it as cut"]}, "method": {"name": "r²SCAN on a slab", "program": "dft", "known_error": "In our r²SCAN tests, work functions were 0.2 eV too low on average and up to 0.7 (37 faces of 16 crystals), and five elements' mean surface energies within 21% of measurement; compounds' are untested."}, "notes": ["The surface stress is rough: in our test on one face of a metal, it went from 0.8 to 1.9 N/m with the mesh and the thickness.", "The cut breaks 39.4 Ti–Ti (2.88 to 3.00 Å) and 13.1 Ti–N (2.07 Å) bonds per nm², for the two new faces together.", "The slab's two sides differ, so its energy and stress are their means, and any pair of numbers is in the order of the terminations.", "The slab is bare and stoichiometric. A learned potential (PET-OMat) chose its cut and starting positions, from which r²SCAN relaxed it, with its middle held. A reconstruction may have been missed, and no other thickness was tried."], "values": {"mean_surface_energy_J_per_m2": 2.75, "work_function_eV": [4.57, 4.59], "mean_tensile_surface_stress_averaged_over_directions_N_per_m": 1.1, "outer_atoms_move_out_from_slab_middle_A": [{"N": -0.33}, {"Ti": -0.03}]}, "structure": {"cell": {"a": 5.135, "c": 4.826}, "sites": [["Ti", "6g", 0.3466, 0, 0], ["N", "2c", "1/3", "2/3", 0.25]], "relaxed_in": "r²SCAN", "starting_structure": "a calculated one from the Alexandria database", "slab": {"atoms": 24, "thickness_A": 14.5, "surface_cell": {"a": 5.14, "b": 5.14, "gamma": 120.0}}}, "ground_state": {"method": "r²SCAN", "program": "dft", "energy_above_hull_meV_per_atom": 14, "magnetic_order": "none"}, "notes_on_the_results": {"notes": ["Another cut of this face gives 2.75 J/m²."]}, "run_times": {"this_property": ["The learned potential PET-OMat, first guess at the structure, which DFT may not use (8 atoms): 13 s on 4 vCPUs (AMD EPYC).", "The learned potential PET-OMat, screening and relaxations of candidate slabs, 3 runs (at most 112 atoms): from 44 s (1 face) to 2.8 min (12 faces) on 16 vCPUs (AMD EPYC), summing to 4.4 min.", "r²SCAN relaxation in a fixed cell, 5 runs (cell with vacuum): from 24 s (24 atoms, 64 k-points, 5 steps) to 5.2 min (80 atoms, 18 k-points, 7 steps) on 16 vCPUs (AMD EPYC), summing to 10 min.", "r²SCAN single point, 7 runs: from 25 s (24 atoms, 121 k-points, cell with vacuum) to 4.5 min (80 atoms, 32 k-points, cell with vacuum) on 16 vCPUs (AMD EPYC), summing to 11 min.", "r²SCAN single point, 3 runs (8 atoms): from 24 s (1,694 k-points) to 88 s (1,980 k-points) on 4 vCPUs (AMD EPYC), summing to 3.2 min.", "Together these used 7.1 vCPU-hours.", "These runs were for 5 cuts of its faces together."]}}